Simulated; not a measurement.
{"formula": "SiC", "space_group": "R3m", "property": "Seebeck coefficient against doping and temperature", "of": {"carriers": "electrons"}, "method": {"name": "Boltzmann equation at a constant relaxation time, on HSE06's bands with spin–orbit coupling, as our own script fitted them to its levels and r²SCAN's", "program": "Our DFT code and BoltzTraP2 26.3.1", "known_error": "In our only tests with gaps over 1 eV in r²SCAN, on three oxides and TiCoSb, whose gaps reach 2.2 eV, it fell short of all 14 measured coefficients, typically by a third. Our checks add no k-points between the lines that a note describes, so a value can occasionally be off by several times what they show, above all where many bands cross near an edge, as in a supercell."}, "notes": ["Each mass is that of one parabolic band with as many electrons and the same conductivity or Seebeck coefficient.", "The values without an axis are for grains of all orientations side by side.", "While one sign of carrier conducts, the coefficient depends on how the relaxation time changes with energy, and not on its length. The second set of values has scattering in proportion to the density of states, which in doped crystals missed measurements by more, nearly always falling short, and sometimes had the wrong sign.", "The highest power factor is sought among the dopings of 10¹⁷ to 10²¹ per cm³ that give the coefficient the carriers' own sign, and leave the Fermi level within 0.5 eV of the gap.", "Doping only moves the Fermi level in the static crystal's bands, which is crude at 10²¹ per cm³. Phonon drag and polarons are left out, and whether the crystal can be so doped or so heated isn't calculated.", "The remaining notes are on the crystal's structure and ground state.", "The gap in r²SCAN is typically 20 to 30% too narrow, by our tests."], "caution": "The crystal's structure or ground state is in some doubt; see the notes after the results.", "structure": {"cell": {"a": 3.078, "c": 37.775}, "sites": [["Si", "3a", 0, 0, 0], ["Si", "3a", 0, 0, 0.1334], ["Si", "3a", 0, 0, 0.2668], ["Si", "3a", 0, 0, 0.5334], ["Si", "3a", 0, 0, 0.7334], ["C", "3a", 0, 0, 0.05], ["C", "3a", 0, 0, 0.1833], ["C", "3a", 0, 0, 0.3167], ["C", "3a", 0, 0, 0.5835], ["C", "3a", 0, 0, 0.7835]], "relaxed_in": "r²SCAN", "starting_structure": "a calculated one from the Materials Project"}, "values": {"net_doping_per_cm3": [1e+18, 1e+19, 1e+20, 1e+21], "seebeck_coefficient_microvolt_per_K": {"300 K": [-466, -271, -105, -24], "600 K": [-558, -361, -176, -50], "900 K": [-613, -416, -225, -78]}, "seebeck_coefficient_with_scattering_by_density_of_states_microvolt_per_K": {"300 K": [-418, -226, -69, -20], "600 K": [-505, -309, -128, -31], "900 K": [null, -360, -173, -42]}, "seebeck_coefficient_by_axis_microvolt_per_K": {"a": {"300 K": [-468, -274, -108, -26], "600 K": [-564, -367, -183, -55], "900 K": [-622, -424, -234, -84]}, "c": {"300 K": [-459, -264, -95, -2], "600 K": [-538, -341, -151, -11], "900 K": [-579, -381, -186, -26]}}, "conductivity_over_relaxation_time_1e18_per_ohm_m_s": {"300 K": [0.079, 0.78, 7.5, 57], "600 K": [0.074, 0.74, 7.1, 56], "900 K": [0.069, 0.69, 6.7, 55]}, "conductivity_over_relaxation_time_by_axis_1e18_per_ohm_m_s": {"a": {"300 K": [0.088, 0.88, 8.6, 76], "600 K": [0.085, 0.85, 8.4, 75], "900 K": [0.083, 0.83, 8.2, 75]}, "c": {"300 K": [0.06, 0.6, 5.4, 18], "600 K": [0.052, 0.51, 4.6, 17], "900 K": [0.043, 0.42, 3.9, 17]}}, "fermi_level_above_the_conduction_band_bottom_eV": {"300 K": [-0.08, -0.01, 0.09, 0.38], "600 K": [-0.21, -0.08, 0.06, 0.38], "900 K": [-0.36, -0.18, 0.02, 0.37]}, "conductivity_mass_in_electron_masses": {"300 K": [0.36, 0.36, 0.38, 0.5], "600 K": [0.38, 0.38, 0.4, 0.5], "900 K": [0.41, 0.41, 0.42, 0.51]}, "seebeck_mass_in_electron_masses": {"300 K": [0.81, 0.81, 0.82, 0.8], "600 K": [0.83, 0.83, 0.84, 0.84], "900 K": [0.84, 0.84, 0.85, 0.9]}, "highest_power_factor_over_relaxation_time_1e10_W_per_m_K2_s": {"300 K": 8.5, "600 K": 23, "900 K": 40}, "doping_at_that_power_factor_per_cm3": {"300 K": 6e+19, "600 K": 2e+20, "900 K": 3e+20}, "seebeck_coefficient_at_that_power_factor_microvolt_per_K": {"300 K": -135, "600 K": -139, "900 K": -144}, "gap_of_these_bands_eV": 2.85}, "ground_state": {"method": "r²SCAN", "program": "our DFT code", "energy_above_hull_meV_per_atom": 0, "magnetic_order": "none"}, "notes_on_the_results": {"notes": ["The bands are r²SCAN's, corrected by a fit to HSE06's own levels at 58 k-points. Near the edges the fit misses a point that is left out of it by about 1 meV, on average.", "The bands have a gap of 2.85 eV, against a gap of 2.32 eV in r²SCAN with spin–orbit coupling.", "The sums count the calculated bands' states within 1.2 eV of the band edges, with BoltzTraP2's limit on the Fermi function's argument (fd._FD_XMAX) set to 60. For the second set, our script finds the mean squared velocity at each energy in bins of 0.005 meV, on up to eight randomly shifted k-meshes.", "BoltzTraP2 interpolated the bands from 1,565 k-points that symmetry leaves distinct, and misses further points near the edges by about 1 meV. The crystal's lattice planes lie up to 12.6 Å apart, so each k-point near a band edge was put on a line of 16 across the zone, at right angles to those planes. As a check, the sums were repeated with lines of half as many, and with a Fourier series that is smoother from one line to the next, each time with other random shifts. That changes the given tables of Seebeck coefficients and conductivities by 1% or less, with a coefficient's size taken as at least 86 μV/K and at most 500. Any that it changes by over 5%, or doesn't give, is null, as is an axis's coefficient wherever its conductivity is. So is any mass or power factor that rests on one, or itself changes by over 10%, or whose best doping isn't settled.", "The remaining notes are on the crystal's structure and ground state.", "Another structure of this formula is level with the crystal within the error of its estimate. The estimate rests on a stored DFT result in VASP's r²SCAN, shifted by a fit to the scale of our DFT code's r²SCAN. Only the shift depends on a structure that a learned potential relaxed."]}, "run_times": {"this_property": ["Our DFT code, r²SCAN+SOC single point with band energies, 9 runs (10 atoms, 121 k-points): from 8 s (bands at 40 k-points) to 98 s (bands at 217 k-points) on 16 vCPUs, summing to 7.0 min.", "Our DFT code, r²SCAN+SOC single point with band energies, 2 runs (10 atoms, 121 k-points): 7 s (bands at 10 k-points) and 9 s (bands at 15 k-points) on 4 vCPUs (AMD EPYC).", "Gaussian-process model of a hybrid's correction to the bands, 3 runs: 1 s each on 4 vCPUs (Intel Xeon), summing to 3 s.", "Our DFT code, HSE06+SOC single point with band energies, 2 runs (10 atoms, 64 k-points, light settings): 60 s (bands at 28 k-points) and 73 s (bands at 20 k-points) on 16 vCPUs (AMD EPYC).", "BoltzTraP2, band interpolation and Boltzmann transport, 3 runs (10 atoms, 26 bands): from 37 s (805 irreducible k-points) to 76 s (1,565 irreducible k-points) on 4 vCPUs (AMD EPYC), summing to 2.8 min.", "Together these used 2.7 vCPU-hours."]}}